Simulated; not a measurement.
{"material": "amorphous SiO₂/largely crystalline HfO₂ with an oxide layer of 50% B and 50% Sc, at 10.9×10¹⁴ cations/cm²", "family": "thinner and thicker dipole layers between amorphous silica and largely crystalline hafnia", "design": {"dopant": "Sc", "codopant": "B", "share": 50, "cations": 12}, "added_cations_1e14_per_cm2": {"B": 5.44, "Sc": 5.44}, "method": "Learned potentials made this structure. NEP89 quenched the two films, and PET-MAD relaxed them, and then, with every mass set to 25 u, melted the middle of the stack at 5000 K, held it at 3200 K for 4.5 ps, cooled it to 1400 K in 9 ps and then to 100 K, and relaxed it. r²SCAN at 500 eV (PAW, Γ point, dipole correction) then relaxed it for up to 12 steps, towards 0.12 eV/Å. Atoms tagged 0 stayed where the potentials put them, and those tagged 2 moved as one body. The undoped stacks' and crystalline oxides' values were calculated beforehand in the DFT code, with the same PAW files. A threshold shift is the vacuum step of a blank, which is the same stack with a layer of HfO₂, less this stack's. The blank's layer has as many cations as this one. What HSE06 adds to the blank is taken from a blank with eight. No cell was tested for whether bonds still join the silica to the hafnia.", "check_against_measurements": "At this dose the method failed its check. With La, Al and Y, mean shifts from the blank were 0.37 V off, where predicting no shift gives 0.29, though the three came out in the measured order. From the stack with no layer, which wasn't the check's zero, they were 0.20 V off. The measured values were interpolated or scaled from other doses, and the other elements and quantities are unchecked at this one. No measured shift was compared for B. Measured with Sc alone, in other stacks: −0.05 V for a whole film of its oxide, with fixed charge taken out (Adachi et al., ECS Transactions 11(4), 157, 2007).", "limits": "There is no silicon channel, gate metal or fixed charge, and the layer was put at the interface by hand. The potentials have no explicit long-range electrostatics. PET-MAD's energies favour large dipoles more than r²SCAN's do, so it probably exaggerates differences between layers. The slab's free faces can set its gap. The melt's height is fixed by an assumed volume for each oxide, which the added thickness mostly repeats.", "note": "This is one small glass. Its step scatters from glass to glass by 0.6 to 1.2 V, depending on the layer, so only the mean of many is a prediction. A state's shares are as the DFT code divides it among the atoms, and another division would give other shares.", "zero_of_the_shifts": "The blank only adds HfO₂ to HfO₂, which should shift nothing, yet its vacuum step lies 0.41 ± 0.05 V from that of the stack with no layer, for an unknown cause. So the zero of these shifts is unsure by about that much, and those from the blank were mostly more negative than the measured ones. This layer's mean shift is negative from the blank and positive from the stack with no layer, so the calculation doesn't show which way it moves a threshold.", "threshold_shift_of_all_cells_V": {"mean": -0.246, "standard_error": 0.081, "cells": 127, "mean_from_the_stack_with_no_layer": 0.161}, "r2SCAN": {"vacuum_step_hafnia_less_silica_eV": -1.119, "slab_gap_eV": 4.077, "highest_filled_state_shares": {"O": 0.93, "Si": 0.01, "Hf": 0.01, "B": 0.02, "Sc": 0.03}, "lowest_empty_state_shares": {"O": 0.37, "Si": 0.0, "Hf": 0.55, "B": 0.02, "Sc": 0.07}, "threshold_shift_V": -0.431, "largest_force_left_eV_per_angstrom": 0.43, "dopants": {"B": {"effective_coordination_number": 2.9, "oxygen_bond_angstrom": 1.373, "share_of_its_oxygens_on_Si": 0.17, "share_of_its_oxygens_on_Hf": 0.72}, "Sc": {"effective_coordination_number": 4.87, "oxygen_bond_angstrom": 2.083, "share_of_its_oxygens_on_Si": 0.32, "share_of_its_oxygens_on_Hf": 0.76}}, "Si_O_Si_bridges": 43, "oxygens_on_one_Si": 10, "O_O_bonds": 0}, "structure_from_the_learned_potentials": {"cell_angstrom": [10.5, 10.5, 30.0], "elements": "O Si Si O O O Si O O O O Si O Si Si O Si Si O O O Si Si O O O O O O O O O Si O O O Si Si O O O Si O O O O Si O Si O Si O O O O Si O O Si Si O O Si Si O O Si O Si O O O Hf O O Hf O O Hf O O O Hf Hf Hf O O Hf O O Hf O O Hf O O O Hf O O O O O O Hf Hf O O O O O O O O O O O Hf Hf O O O O O O Hf Hf O O Hf O O Hf Hf Hf O O O O Hf O Hf Hf Hf B O B O O O O O B O B B O Sc B O O O Sc O O O O O Sc Sc Sc O Sc O", "tags": "110111100111101011111011101101111001010000000011000001100111110010010000122122112221122122111222111111122111211212221221112122122211222221111221111111111111111111111111111111", "positions_angstrom": [[1.793, 2.635, 9.536], [1.886, 8.311, 9.593], [0.545, 3.571, 8.989], [9.24, 0.308, 12.886], [10.259, 4.219, 10.224], [8.178, 2.446, 12.012], [5.233, 3.015, 13.923], [4.433, 6.752, 5.403], [5.133, 9.379, 5.898], [8.197, 9.794, 10.705], [4.837, 5.451, 9.598], [9.456, 5.417, 10.944], [9.274, 8.234, 12.447], [8.955, 9.348, 7.039], [1.406, 9.242, 14.198], [5.259, 4.156, 5.458], [0.182, 7.644, 12.035], [8.343, 9.555, 12.338], [0.333, 9.567, 15.321], [4.588, 2.14, 9.711], [8.289, 5.005, 11.996], [8.358, 6.497, 8.293], [2.851, 10.271, 11.825], [5.974, 3.594, 12.587], [3.268, 3.929, 11.225], [4.256, 7.725, 7.84], [8.915, 6.447, 9.816], [0.06, 6.051, 11.925], [6.817, 6.023, 8.216], [5.0, 1.449, 14.202], [1.605, 10.26, 12.932], [7.08, 9.228, 13.269], [5.753, 1.017, 9.417], [9.848, 2.943, 8.015], [9.446, 10.3, 8.253], [5.479, 5.682, 18.678], [4.066, 5.213, 5.836], [3.148, 2.508, 10.435], [5.896, 3.523, 7.869], [5.955, 1.586, 5.943], [10.474, 4.151, 5.726], [6.244, 3.152, 6.323], [1.408, 8.662, 8.076], [2.59, 8.597, 5.835], [10.284, 9.016, 6.114], [8.441, 7.936, 7.613], [7.31, 3.744, 11.692], [9.864, 1.281, 10.509], [6.064, 0.06, 6.557], [7.864, 3.404, 6.136], [1.165, 8.214, 6.543], [2.559, 4.74, 5.389], [1.379, 4.453, 7.892], [7.37, 1.31, 9.332], [2.944, 1.354, 11.535], [1.242, 4.994, 6.34], [0.971, 6.608, 6.372], [2.604, 6.84, 9.521], [9.626, 1.693, 12.123], [8.75, 0.426, 9.65], [5.535, 10.44, 10.631], [6.937, 4.004, 10.135], [9.262, 3.897, 6.801], [3.867, 6.323, 8.629], [2.708, 9.491, 10.378], [5.434, 0.229, 8.057], [4.122, 8.143, 6.242], [0.618, 8.198, 10.597], [6.134, 4.733, 8.93], [9.126, 5.378, 7.442], [7.634, 10.082, 6.4], [3.843, 5.244, 7.436], [3.84, 2.035, 19.117], [5.55, 7.674, 22.794], [5.549, 10.397, 22.601], [3.182, 4.505, 17.233], [9.05, 7.673, 22.793], [7.302, 5.187, 24.556], [10.22, 5.79, 15.179], [3.951, 0.122, 16.26], [9.052, 10.397, 22.601], [0.299, 2.747, 24.606], [9.05, 3.894, 24.183], [6.847, 7.23, 18.319], [4.727, 9.848, 14.515], [3.799, 5.188, 24.556], [9.048, 2.423, 22.793], [1.978, 10.323, 20.488], [3.799, 7.996, 24.608], [7.3, 2.746, 24.611], [8.944, 5.424, 20.181], [8.02, 8.502, 17.143], [7.097, 2.54, 17.5], [9.051, 9.144, 24.184], [0.3, 7.996, 24.607], [0.301, 10.438, 24.558], [6.422, 10.185, 15.63], [2.01, 5.145, 20.436], [1.867, 8.354, 17.71], [0.194, 3.902, 20.38], [5.393, 3.062, 19.9], [7.276, 6.358, 20.869], [2.401, 0.58, 18.659], [0.299, 5.188, 24.556], [2.051, 3.894, 24.182], [7.403, 2.281, 19.471], [3.794, 5.861, 20.945], [6.442, 8.599, 19.687], [7.3, 10.436, 24.558], [3.731, 1.075, 20.966], [9.391, 2.182, 19.393], [9.052, 5.147, 22.598], [5.201, 0.499, 18.619], [2.051, 10.396, 22.601], [5.551, 5.148, 22.6], [5.551, 2.423, 22.795], [7.034, 0.902, 20.838], [5.551, 3.894, 24.183], [7.3, 6.559, 23.082], [7.626, 3.925, 20.527], [1.409, 5.308, 14.175], [0.383, 6.502, 20.865], [2.051, 2.422, 22.793], [8.965, 4.429, 15.574], [3.8, 2.747, 24.609], [3.8, 1.307, 23.084], [5.685, 4.972, 20.472], [7.301, 7.995, 24.61], [2.049, 5.147, 22.599], [2.05, 9.143, 24.183], [0.646, 1.494, 20.834], [3.64, 9.17, 19.963], [0.299, 6.558, 23.082], [5.551, 9.144, 24.184], [0.299, 1.308, 23.083], [2.05, 7.674, 22.791], [3.8, 10.438, 24.559], [0.632, 8.875, 20.349], [2.73, 3.745, 19.202], [3.632, 9.46, 17.851], [2.112, 6.05, 18.483], [7.299, 1.308, 23.084], [3.8, 6.559, 23.082], [5.51, 10.051, 20.486], [3.631, 4.539, 12.382], [5.969, 3.498, 15.267], [10.484, 7.729, 20.145], [3.922, 6.053, 16.03], [4.944, 7.954, 17.306], [9.153, 7.416, 15.12], [3.692, 3.639, 13.567], [0.252, 2.535, 12.921], [5.662, 9.133, 10.654], [6.436, 6.426, 16.288], [5.086, 7.02, 16.144], [10.423, 2.509, 20.194], [1.177, 7.807, 13.334], [5.69, 1.474, 16.402], [1.572, 7.039, 17.699], [5.778, 7.922, 10.563], [8.146, 5.471, 18.314], [1.851, 3.697, 16.116], [9.937, 8.474, 16.749], [3.761, 5.836, 12.611], [2.832, 8.759, 14.827], [0.562, 6.657, 16.806], [4.092, 9.66, 12.619], [5.156, 7.79, 14.862], [1.632, 3.349, 14.153], [3.103, 6.75, 14.191], [7.244, 8.349, 15.194], [4.261, 2.844, 17.278], [7.298, 4.431, 16.606], [9.508, 7.427, 19.28]]}, "structure_after_r2SCAN": {"cell_angstrom": [10.5, 10.5, 30.0], "elements": "O Si Si O O O Si O O O O Si O Si Si O Si Si O O O Si Si O O O O O O O O O Si O O O Si Si O O O Si O O O O Si O Si O Si O O O O Si O O Si Si O O Si Si O O Si O Si O O O Hf O O Hf O O Hf O O O Hf Hf Hf O O Hf O O Hf O O Hf O O O Hf O O O O O O Hf Hf O O O O O O O O O O O Hf Hf O O O O O O Hf Hf O O Hf O O Hf Hf Hf O O O O Hf O Hf Hf Hf B O B O O O O O B O B B O Sc B O O O Sc O O O O O Sc Sc Sc O Sc O", "tags": "110111100111101011111011101101111001010000000011000001100111110010010000122122112221122122111222111111122111211212221221112122122211222221111221111111111111111111111111111111", "positions_angstrom": [[1.742, 2.568, 9.508], [1.86, 8.259, 9.565], [0.545, 3.571, 8.989], [9.071, 0.291, 12.838], [10.29, 4.268, 10.235], [8.321, 2.513, 11.948], [5.392, 2.726, 13.638], [4.433, 6.752, 5.403], [5.133, 9.379, 5.898], [8.192, 9.715, 10.579], [4.831, 5.418, 9.599], [9.391, 5.407, 10.939], [9.286, 8.291, 12.427], [8.955, 9.348, 7.039], [1.583, 9.037, 14.192], [5.259, 4.156, 5.458], [0.157, 7.626, 12.042], [8.264, 9.527, 12.2], [0.552, 9.323, 15.35], [4.547, 2.109, 9.653], [8.183, 5.032, 11.96], [8.358, 6.497, 8.293], [2.828, 10.189, 11.752], [5.96, 3.344, 12.242], [3.207, 3.839, 11.17], [4.256, 7.725, 7.84], [8.922, 6.471, 9.822], [-0.114, 6.019, 12.09], [6.817, 6.023, 8.216], [5.271, 1.145, 13.859], [1.68, 10.092, 12.935], [6.927, 9.092, 12.964], [5.75, 1.009, 9.415], [9.848, 2.943, 8.015], [9.446, 10.3, 8.253], [5.568, 5.118, 18.188], [4.066, 5.213, 5.836], [3.108, 2.428, 10.386], [5.896, 3.523, 7.869], [5.955, 1.586, 5.943], [10.474, 4.151, 5.726], [6.244, 3.152, 6.323], [1.408, 8.662, 8.076], [2.59, 8.597, 5.835], [10.284, 9.016, 6.114], [8.441, 7.936, 7.613], [7.357, 3.696, 11.556], [9.879, 1.193, 10.483], [6.064, 0.06, 6.557], [7.864, 3.404, 6.136], [1.165, 8.214, 6.543], [2.559, 4.74, 5.389], [1.379, 4.453, 7.892], [7.369, 1.323, 9.334], [2.932, 1.277, 11.512], [1.242, 4.994, 6.34], [0.971, 6.608, 6.372], [2.587, 6.801, 9.507], [9.657, 1.61, 12.084], [8.736, 0.411, 9.611], [5.562, 10.494, 10.666], [7.088, 3.999, 9.999], [9.262, 3.897, 6.801], [3.867, 6.323, 8.629], [2.588, 9.513, 10.285], [5.434, 0.229, 8.057], [4.122, 8.143, 6.242], [0.614, 8.04, 10.583], [6.134, 4.733, 8.93], [9.126, 5.378, 7.442], [7.634, 10.082, 6.4], [3.843, 5.244, 7.436], [4.099, 1.578, 18.637], [5.769, 7.183, 22.318], [5.768, 9.906, 22.125], [3.612, 4.176, 16.942], [9.268, 7.182, 22.317], [7.52, 4.696, 24.079], [10.402, 5.615, 14.474], [4.302, -0.202, 15.896], [9.271, 9.906, 22.125], [0.518, 2.256, 24.129], [9.269, 3.404, 23.706], [6.976, 6.767, 17.991], [5.054, 9.538, 14.144], [4.018, 4.697, 24.08], [9.267, 1.932, 22.317], [2.226, 9.878, 20.017], [4.018, 7.505, 24.132], [7.518, 2.255, 24.135], [9.182, 4.914, 19.693], [8.158, 8.072, 16.938], [7.445, 2.205, 17.044], [9.27, 8.653, 23.708], [0.519, 7.505, 24.131], [0.52, 9.947, 24.082], [6.746, 9.859, 15.359], [2.237, 4.701, 19.972], [2.088, 7.87, 17.335], [0.425, 3.424, 19.884], [5.654, 2.571, 19.5], [7.49, 5.878, 20.31], [2.656, 0.149, 18.176], [0.518, 4.697, 24.08], [2.269, 3.403, 23.706], [7.635, 1.788, 19.003], [4.021, 5.429, 20.483], [6.65, 8.133, 19.362], [7.518, 9.946, 24.082], [3.956, 0.612, 20.501], [9.621, 1.702, 18.902], [9.27, 4.656, 22.122], [5.57, 0.15, 18.212], [2.27, 9.906, 22.125], [5.769, 4.657, 22.124], [5.769, 1.932, 22.319], [7.308, 0.437, 20.421], [5.769, 3.403, 23.706], [7.518, 6.068, 22.606], [7.883, 3.45, 20.033], [1.741, 5.014, 13.846], [0.57, 6.036, 20.401], [2.269, 1.931, 22.317], [9.268, 4.217, 15.026], [4.019, 2.256, 24.132], [4.018, 0.816, 22.608], [5.894, 4.464, 20.018], [7.519, 7.505, 24.134], [2.268, 4.657, 22.123], [2.269, 8.653, 23.707], [0.875, 1.023, 20.345], [3.878, 8.751, 19.436], [0.518, 6.067, 22.605], [5.77, 8.653, 23.708], [0.517, 0.817, 22.607], [2.268, 7.183, 22.315], [4.019, 9.947, 24.083], [0.914, 8.399, 19.941], [3.057, 3.31, 18.852], [3.781, 9.025, 17.349], [2.264, 5.569, 18.024], [7.518, 0.817, 22.608], [4.018, 6.068, 22.606], [5.745, 9.647, 20.027], [3.792, 4.337, 12.288], [6.235, 3.234, 14.892], [10.822, 7.252, 19.632], [4.176, 5.728, 15.677], [5.193, 7.56, 16.974], [9.32, 7.201, 14.852], [3.862, 3.368, 13.412], [0.358, 2.329, 12.846], [5.369, 9.17, 10.737], [6.668, 6.066, 15.903], [5.324, 6.663, 15.775], [10.651, 2.035, 19.701], [1.209, 7.645, 13.297], [6.025, 1.127, 16.03], [1.771, 6.56, 17.197], [5.44, 7.985, 10.404], [8.355, 5.072, 17.866], [2.231, 3.352, 15.887], [10.111, 7.996, 16.596], [4.124, 5.598, 12.503], [3.046, 8.501, 14.67], [0.859, 6.262, 16.196], [4.109, 9.428, 12.345], [5.374, 7.489, 14.549], [1.855, 3.044, 14.015], [3.275, 6.484, 13.975], [7.448, 7.996, 15.013], [4.598, 2.45, 16.894], [7.638, 4.083, 16.143], [9.99, 6.976, 18.623]]}, "run_times": ["melt and quench of 2 cells with the learned potential PET-MAD, 64 runs (174 atoms): 3,039 to 5,379 s each on 4 vCPUs (AMD EPYC).", "r²SCAN relaxation, 127 runs (174 atoms): 98 to 826 s each on 16 vCPUs (AMD EPYC, Intel Xeon).", "HSE06 single point, 4 runs (174 atoms): 584 to 919 s each on 16 vCPUs (AMD EPYC, Intel Xeon)."]}